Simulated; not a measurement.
{"formula": "CsNaGeF6", "space_group": "Pbcm", "property": "phonon spectrum", "method": {"name": "harmonic phonons by finite displacements in r²SCAN", "program": "Our DFT code for the forces and phonopy 4.13 for the interpolation, with our own scripts for the force constants and sums", "known_error": "In our tests of r²SCAN, 11 of 136 crystals with a measured structure had an imaginary mode, and in 7 crystals whose lowest mode was at 20i to 73i cm⁻¹, VASP's lay within 9 cm⁻¹ of it."}, "notes": ["The force constants are from frozen waves at 8 distinct wavevectors, on a superlattice that is at least 12 Å across.", "The LO–TO splitting is from Born charges and ε∞ found by perturbation theory in our DFT code with r²SCAN.", "The optical frequencies at Γ are without the shift of the longitudinal modes.", "The zone's boundary is listed only where a wave doubles the cell.", "The dispersion's lines are in the reciprocal axes of the conventional cell, and run from Γ up to the wave that doubles the primitive cell. A point with * is interpolated, which is least sure for the lowest branches, and can make a real mode imaginary. At ζ = 0 the longitudinal modes have their shift for that direction. Only the lowest and the highest modes are listed, and … stands for the rest.", "A negative frequency is an imaginary one.", "Wavevectors q are in the reciprocal axes of the conventional cell.", "The remaining notes are on the crystal's structure and ground state.", "The gap of a halide in r²SCAN is typically 25 to 35% too narrow, by our tests."], "caution": "Some of these results are doubtful; see the notes after them.", "structure": {"cell": {"a": 6.487, "b": 10.817, "c": 8.219}, "sites": [["Cs", "4c", 0.1683, 0.25, 0], ["Na", "4d", 0.2973, 0.5696, 0.25], ["Ge", "4d", 0.2705, 0.9221, 0.25], ["F", "4d", -0.0036, 0.4704, 0.25], ["F", "4d", 0.1862, 0.7631, 0.25], ["F", "4d", 0.3538, 0.0824, 0.25], ["F", "4d", 0.4611, 0.3765, 0.25], ["F", "8e", 0.2681, 0.5768, 0.5313]], "relaxed_in": "r²SCAN", "starting_structure": "a calculated one from the Materials Cloud three-dimensional crystals database, as copied in the data set Massive Atomic Diversity"}, "values": {"has_imaginary_modes": true, "most_imaginary_frequency_cm-1": -19, "most_imaginary_at": "q = (1/2, 0, 0)", "highest_frequency_cm-1": 648, "optical_frequencies_at_gamma_cm-1": [29, 30, 32, 40, 40, 42, 46, 50, 54, 56, 59, 63, 65, 66, 69, 71, 74, 74, 78, 80, 81, 82, 82, 84, 92, 93, 98, 98, 101, 109, 117, 118, 122, 163, 164, 165, 166, 181, 185, 195, 195, 198, 204, 209, 210, 218, 219, 219, 220, 220, 227, 227, 228, 244, 250, 261, 267, 305, 306, 306, 308, 313, 317, 319, 319, 329, 331, 331, 335, 335, 338, 339, 340, 340, 347, 350, 350, 359, 364, 365, 368, 474, 475, 478, 478, 479, 491, 507, 512, 575, 576, 581, 582, 587, 589, 598, 603, 606, 610, 614, 618, 619, 621, 622, 623], "highest_longitudinal_frequency_at_gamma_cm-1": 648, "frequencies_at_zone_boundary_cm-1": {"q = (1/2, 0, 0)": [-19, 18, 32, 40, 41, 42, 43, 44, 47, 48, 50, 57, 59, 61, 67, 67, 72, 73, 73, 73, 73, 74, 77, 79, 81, 86, 90, 94, 98, 100, 101, 105, 109, 109, 116, 118, 164, 164, 165, 165, 188, 194, 196, 202, 206, 206, 208, 210, 214, 216, 217, 218, 219, 222, 227, 231, 234, 241, 257, 263, 303, 306, 308, 311, 312, 313, 318, 323, 325, 328, 330, 335, 338, 338, 341, 345, 349, 350, 351, 353, 359, 362, 377, 378, 468, 469, 473, 480, 485, 491, 491, 497, 583, 586, 589, 590, 599, 603, 605, 608, 609, 612, 612, 613, 623, 624, 627, 632], "q = (1/2, 1/2, 0)": [-19, -19, 34, 34, 39, 39, 43, 43, 44, 44, 56, 56, 65, 65, 66, 66, 70, 70, 74, 74, 75, 75, 81, 81, 88, 88, 93, 93, 95, 95, 107, 107, 109, 109, 114, 114, 164, 164, 165, 165, 193, 193, 195, 195, 207, 207, 212, 212, 217, 217, 218, 218, 220, 220, 222, 222, 246, 246, 253, 253, 304, 304, 310, 310, 314, 314, 318, 318, 329, 329, 336, 336, 340, 340, 344, 344, 347, 347, 350, 350, 363, 363, 376, 376, 471, 471, 473, 473, 485, 485, 499, 499, 582, 582, 583, 583, 602, 602, 606, 606, 610, 610, 615, 615, 624, 624, 633, 633], "q = (0, 1/2, 0)": [19, 19, 27, 27, 27, 27, 42, 42, 44, 44, 46, 46, 61, 61, 70, 70, 72, 72, 73, 73, 75, 75, 79, 79, 85, 85, 89, 89, 95, 95, 95, 95, 113, 113, 121, 121, 163, 163, 165, 165, 182, 182, 195, 195, 203, 203, 211, 211, 218, 218, 219, 219, 222, 222, 231, 231, 254, 254, 262, 262, 306, 306, 308, 308, 315, 315, 319, 319, 334, 334, 335, 335, 335, 335, 341, 341, 347, 347, 361, 361, 361, 361, 364, 364, 474, 474, 480, 480, 486, 486, 505, 505, 582, 582, 583, 583, 590, 590, 604, 604, 615, 615, 617, 617, 622, 622, 626, 626], "q = (0, 0, 1/2)": [30, 30, 34, 34, 40, 40, 41, 41, 50, 50, 52, 52, 55, 55, 61, 61, 64, 64, 74, 74, 75, 75, 84, 84, 89, 89, 92, 92, 100, 100, 110, 110, 114, 114, 117, 117, 166, 166, 174, 174, 188, 188, 190, 190, 201, 201, 210, 210, 219, 219, 220, 220, 223, 223, 227, 227, 247, 247, 264, 264, 309, 309, 310, 310, 313, 313, 316, 316, 332, 332, 333, 333, 337, 337, 338, 338, 348, 348, 358, 358, 361, 361, 364, 364, 475, 475, 481, 481, 491, 491, 492, 492, 576, 576, 581, 581, 586, 586, 588, 588, 621, 621, 621, 621, 629, 629, 637, 637], "q = (1/2, 1/2, 1/2)": [34, 34, 34, 34, 43, 43, 43, 43, 57, 57, 57, 57, 59, 59, 59, 59, 68, 68, 68, 68, 84, 84, 84, 84, 94, 94, 94, 94, 103, 103, 103, 103, 112, 112, 112, 112, 166, 166, 166, 166, 195, 195, 195, 195, 208, 208, 208, 208, 218, 218, 218, 218, 221, 221, 221, 221, 249, 249, 249, 249, 310, 310, 310, 310, 316, 316, 316, 316, 334, 334, 334, 334, 338, 338, 338, 338, 345, 345, 345, 345, 369, 369, 369, 369, 475, 475, 475, 475, 485, 485, 485, 485, 582, 582, 582, 582, 592, 592, 592, 592, 618, 618, 618, 618, 637, 637, 637, 637], "q = (1/2, 0, 1/2)": [34, 34, 37, 37, 42, 42, 45, 45, 52, 52, 59, 59, 63, 63, 64, 64, 65, 65, 71, 71, 78, 78, 86, 86, 95, 95, 95, 95, 99, 99, 104, 104, 112, 112, 113, 113, 166, 166, 166, 166, 194, 194, 202, 202, 204, 204, 206, 206, 215, 215, 219, 219, 220, 220, 229, 229, 237, 237, 260, 260, 309, 309, 311, 311, 315, 315, 317, 317, 327, 327, 331, 331, 336, 336, 339, 339, 347, 347, 350, 350, 368, 368, 371, 371, 474, 474, 478, 478, 482, 482, 484, 484, 583, 583, 584, 584, 593, 593, 594, 594, 618, 618, 619, 619, 633, 633, 637, 637], "q = (0, 1/2, 1/2)": [37, 37, 37, 37, 40, 40, 40, 40, 49, 49, 49, 49, 58, 58, 58, 58, 71, 71, 71, 71, 82, 82, 82, 82, 88, 88, 88, 88, 100, 100, 100, 100, 117, 117, 117, 117, 168, 168, 168, 168, 189, 189, 189, 189, 207, 207, 207, 207, 219, 219, 219, 219, 225, 225, 225, 225, 257, 257, 257, 257, 310, 310, 310, 310, 315, 315, 315, 315, 333, 333, 333, 333, 337, 337, 337, 337, 354, 354, 354, 354, 361, 361, 361, 361, 480, 480, 480, 480, 489, 489, 489, 489, 581, 581, 581, 581, 585, 585, 585, 585, 621, 621, 621, 621, 634, 634, 634, 634]}, "dispersion_cm-1": {"(ζ, 0, 0)": {"ζ = 0": [0, 0, 0, 29, 30, 32, 40, 40, 42, 46, 50, 54, 56, 59, 63, 65, 66, "…", 619, 621, 621, 622, 639], "ζ = 1/4*": [18, 22, 24, 25, 32, 35, 43, 44, 50, 51, 51, 55, 55, 59, 63, "…", 617, 621, 622, 624, 637], "ζ = 1/2": [-19, 18, 32, 40, 41, 42, 43, 44, 47, 48, 50, 57, 59, 61, 67, "…", 613, 623, 624, 627, 633]}, "(0, ζ, 0)": {"ζ = 0": [0, 0, 0, 29, 30, 32, 40, 42, 46, 46, 50, 54, 56, 59, 65, 66, 69, "…", 618, 621, 622, 623, 632], "ζ = 1/4*": [14, 14, 22, 24, 26, 36, 37, 39, 43, 47, 49, 54, 54, 64, 65, "…", 617, 621, 622, 623, 630], "ζ = 1/2": [19, 19, 27, 27, 27, 27, 42, 42, 44, 44, 46, 46, 61, 61, 70, 70, 72, 72, 73, 73, 75, 75, 79, 79, 85, 85, 89, 89, 95, 95, "…", 604, 604, 615, 615, 617, 617, 622, 622, 626, 626]}, "(0, 0, ζ)": {"ζ = 0": [0, 0, 0, 29, 30, 32, 40, 40, 42, 46, 50, 54, 56, 59, 63, 65, 66, "…", 619, 621, 622, 623, 648], "ζ = 1/4*": [18, 18, 32, 33, 35, 37, 41, 43, 45, 48, 48, 49, 54, 57, 57, "…", 622, 622, 625, 627, 646], "ζ = 1/2": [30, 30, 34, 34, 40, 40, 41, 41, 50, 50, 52, 52, 55, 55, 61, 61, 64, 64, 74, 74, 75, 75, 84, 84, 89, 89, 92, 92, 100, 100, "…", 588, 588, 621, 621, 621, 621, 629, 629, 637, 637]}}, "density_of_states": {"bin_width_cm-1": 40, "percent_of_modes": [5, 15, 13, 0, 7, 11, 3, 7, 12, 3, 0, 3, 4, 0, 7, 8, 0], "percent_imaginary": 0.1}, "mean_frequency_cm-1": null, "zero_point_energy_meV_per_atom": null, "vibrational_entropy_J_per_K_mol_atoms": null, "isochoric_heat_capacity_J_per_K_mol_atoms": null}, "ground_state": {"method": "r²SCAN", "program": "our DFT code", "energy_above_hull_meV_per_atom": 1, "magnetic_order": "none"}, "notes_on_the_results": {"notes": ["There are imaginary modes at 2 of the 8 wavevectors that were calculated. The lowest calculated mode is 19i cm⁻¹ at q = (1/2, 0, 0). It has 61% of its kinetic energy on F and 39% on Cs. F moves furthest. So the crystal would probably distort at 0 K, unless zero-point motion prevents it. Heat can make such a structure stable, which harmonic phonons can't show.", "The sums over the modes don't count as values, since they need every mode to be real. With every imaginary mode, which is 0.1% of all, taken as a real one of the same size, the sums over the zone give a mean frequency of 270 cm⁻¹, a zero-point energy of 50.3 meV per atom, and at 298 K an entropy of 28.7 and a heat capacity of 20.9 J/(K·mol of atoms). The lowest gap in the spectrum runs from 122 to 162 cm⁻¹."]}, "run_times": {"this_property": ["Our DFT code, r²SCAN single point (36 atoms, 32 k-points): 76 s on 4 vCPUs (Intel Xeon).", "Our DFT code, r²SCAN single point, 141 runs: from 19 s (36 atoms, 32 k-points) to 94 s (72 atoms, 16 k-points) on 16 vCPUs (Intel Xeon), summing to 1.7 h.", "Our DFT code, r²SCAN DFPT permittivity and Born charges with their ground state (36 atoms, 24 k-points, further k-points of its own for the field's response): 54 s on 16 vCPUs (Intel Xeon).", "phonopy, phonon spectrum and thermal properties from given force constants (36 atoms): 19 s on 4 vCPUs (Intel Xeon).", "phonopy, phonon density of states from given force constants (36 atoms): 3 s on 4 vCPUs (Intel Xeon).", "phonopy, phonon dispersion from given force constants (36 atoms): 3 s on 4 vCPUs (Intel Xeon).", "Together these used 27 vCPU-hours."]}}